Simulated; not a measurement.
{"formula": "Mg2HfSnO6", "space_group": "R3", "property": "Pockels effect", "method": {"name": "r²SCAN perturbation theory for χ⁽²⁾, the Raman tensors, the Born charges and the vibrations at Γ, in a clamped cell at 0 K and at low optical frequency", "program": "The DFT code, with our own scripts for combining those by Veithen, Gonze and Ghosez's formula", "known_error": "In our tests on ten bulk crystals with gaps over 1.5 eV in r²SCAN, a main entry was typically 16% from the measured one and 0.6 to 1.3 times it, but three or four times off against films of AlN and GaN, and other entries were rougher."}, "notes": ["r is in Voigt's notation, with x along a and z along c. Symmetry gives the entries that aren't listed, and all change sign in the inverted crystal.", "Each largest value is over all polarisations of the light and directions of the field. The field's sense, which isn't given, is the one that makes r positive, and its parts' signs follow that.", "A field E changes the refractive index n by −n³rE/2.", "Where a cation has a lone pair, as Pb, Bi and Sn can, r²SCAN can greatly overstate the polar distortion, as it did in PbTiO₃ and Sn₂P₂S₆.", "The values leave out spin–orbit coupling.", "The remaining notes are on the crystal's structure and ground state.", "The gap in r²SCAN is typically 20 to 30% too narrow, by our tests."], "structure": {"cell": {"a": 5.249, "c": 14.147}, "sites": [["Mg", "3a", 0, 0, 0], ["Mg", "3a", 0, 0, 0.4973], ["Hf", "3a", 0, 0, 0.2094], ["Sn", "3a", 0, 0, 0.707], ["O", "9b", 0.0354, 0.6727, 0.2735], ["O", "9b", 0.0352, 0.3607, 0.7728]], "relaxed_in": "r²SCAN", "starting_structure": "a calculated one from the Alexandria database"}, "values": {"largest_r_pm_per_V": 3.14, "largest_n3r_pm_per_V": 22.4, "largest_n3r_over_the_permittivity_along_the_field_pm_per_V": 1.52, "of_the_largest_r": {"light_polarised": "along c", "field": "along c", "electrons_part_pm_per_V": 1.07, "ions_part_pm_per_V": 2.07, "clamped_permittivity_along_the_field": 14.7, "vibrations_that_give_most": [{"frequency_cm-1": 565, "part_pm_per_V": 0.7, "kinetic_energy": "97% on O"}, {"frequency_cm-1": 453, "part_pm_per_V": 0.43, "kinetic_energy": "96% on O"}, {"frequency_cm-1": 250, "part_pm_per_V": 0.41, "kinetic_energy": "48% on O, 24% on Sn and 20% on Mg"}]}, "r_pm_per_V": {"r33": 3.14, "r13": -1.9, "r22": -1.04, "r11": 0.39, "r41": 0.28, "r51": 0.01}, "electrons_parts_pm_per_V": {"r33": 1.07, "r13": -0.21, "r22": -0.45, "r11": 0.12, "r41": 0.0, "r51": -0.21}, "ions_parts_pm_per_V": {"r33": 2.07, "r13": -1.7, "r22": -0.59, "r11": 0.27, "r41": 0.28, "r51": 0.22}, "refractive_indices_for_light_polarised": {"across c": 1.942, "along c": 1.924}}, "ground_state": {"method": "r²SCAN", "program": "dft", "energy_above_hull_meV_per_atom": 26, "magnetic_order": "none"}, "notes_on_the_results": {"notes": ["The electrons' response keeps r²SCAN's own gap, which is about 4.7 eV on its k-mesh, though a mesh can miss the band edges. The cell is clamped, as above its acoustic resonances, so the part that a piezoelectric strain adds is left out.", "The product n³r is largest for about the same light and field as r.", "The ratio of n³r to the clamped permittivity along the field is largest for about the same light and field as r."]}, "run_times": {"this_property": ["r²SCAN DFPT Raman tensors and χ⁽²⁾ with their ground state (10 atoms, 3×3×3 k-mesh, 4×4×4 k-mesh for the density and further k-points of its own for the field's response): 34 s on 16 vCPUs (AMD EPYC).", "r²SCAN DFPT Γ-point phonons, permittivity and Born charges with their ground state (10 atoms, 98 k-points, further k-points of its own for the field's response): 18 s on 16 vCPUs (Intel Xeon).", "Together these used 14 vCPU-minutes."]}}